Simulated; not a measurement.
{"formula": "Cr3PtB3", "space_group": "Cmcm", "property": "plasma frequency and Fermi velocity", "method": {"name": "r²SCAN", "program": "The DFT code and BoltzTraP2 26.3.1", "known_error": "In our tests on 28 metals, its plasma frequencies missed the measured ones by 13% in the median and were mostly too high, most of all in the magnets Fe and FeSn, at 1.7 and 2.6 times the measured."}, "notes": ["BoltzTraP2 interpolated the bands from 258 irreducible k-points. The sums over the Fermi surface are at 300 K, without spin–orbit coupling. The plasma frequency is Drude's, unscreened. All electrons are taken to have one mean free path λ, which isn't calculated. Correlations that make electrons heavier are left out.", "These are the figures of the magnetic order that is given, and can change much with that order.", "The remaining notes are on the crystal's structure and ground state.", "r²SCAN puts the magnetic metals Cr, Fe and Co too low in energy beside many of their compounds, so one that has been made can seem unstable, most of all where that element is among its competing phases.", "r²SCAN can give a metal moments that are too large, or that the real one lacks, and can choose the wrong order."], "values": {"plasma_frequency_eV": 2.86, "rms_fermi_velocity_1e5_m_per_s": 3.15, "resistivity_times_mean_free_path_1e-16_ohm_m2": 19.9, "lowest_plasma_frequency_eV": 1.34, "highest_plasma_frequency_eV": 4.17, "resistivity_times_mean_free_path_along_best_axis_1e-16_ohm_m2": 9.45, "resistivity_times_mean_free_path_along_worst_axis_1e-16_ohm_m2": 80.5}, "structure": {"cell": {"a": 3.21, "b": 8.251, "c": 10.809}, "sites": [["Cr", "4c", 0, -0.0001, 0.25], ["Cr", "8f", 0, 0.2888, 0.1186], ["Pt", "4a", 0, 0, 0], ["B", "4c", 0, 0.7109, 0.25], ["B", "8f", 0, 0.4069, 0.6164]], "relaxed_in": "r²SCAN", "starting_structure": "a guess, made by putting other elements into a known structure and scaling its cell"}, "ground_state": {"method": "r²SCAN", "program": "dft", "energy_above_hull_meV_per_atom": 122, "magnetic_order": "antiferromagnetic"}, "notes_on_the_results": {"notes": ["The plasma frequency is 4.17 eV along a, 2.31 along b and 1.34 along c, with a root mean square of 2.86. On their own k-mesh, these sums have 0.32 states per eV and atom at the Fermi level.", "The resistivity times λ is 9.45 × 10⁻¹⁶ Ω m² along a, 31.0 along b and 80.5 along c, with a harmonic mean of 19.9."]}, "run_times": {"this_property": ["r²SCAN single point with band energies, 3 runs (14 atoms, 648 k-points, spin-polarised): from 34 s (bands at 96 k-points) to 57 s (bands at 320 k-points) on 16 vCPUs (AMD EPYC), summing to 2.2 min.", "BoltzTraP2, band interpolation and Boltzmann transport, 2 runs (14 atoms, 14 bands): 4 s (96 irreducible k-points) and 5 s (258 irreducible k-points) on 4 vCPUs (AMD EPYC).", "Together these used 36 vCPU-minutes."]}}